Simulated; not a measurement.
{"formula": "Y3Al5O12", "space_group": "Ia-3d", "property": "a dopant's or impurity's charge states, levels and formation energy", "of": {"defect": "Ce on Al's site", "site": ["Al", "16a", 0, 0, 0]}, "series": ["Guests on Al's site in Y3Al5O12 (Ia-3d)", "Ce on Al's site in different crystals"], "results": {"r²SCAN": {"method": {"name": "r²SCAN supercell at one k-point, searched from several starting structures in PBEsol, corrected for its size, and set against HSE06's band edges, with the energies of the states that are stable or nearly so from a larger supercell of 160 atoms", "program": "VASP 6.6.1 for the supercells and the alignment of the band edges, and our DFT code for the host's permittivities, gap in HSE06 and competing phases, with our own scripts for the search, the relaxations and the size correction", "known_error": "Levels of a 4f shell weren't checked against measurement. In r²SCAN, Eu's lay 1.1 and 2.9 eV nearer the valence band, in two crystals, than an empirical model of spectra puts them. Formation energies were checked only for 8 interstitial 3d metals in Si, and were 0.43 eV (16%) from measured ones on average, and mostly too low.", "formation_energies": "They are VASP's, all lowered by 0.05 eV, which is our DFT code's difference from it on single points at a charge of +1, each with its own elements. That is because VASP's PAW files here are lighter."}, "values": {"host_band_gap_in_HSE06_eV": 6.25, "stable_charges": [1, 0], "transition_levels": [{"charges": "+1/0", "above_valence_band_eV": 3.98, "below_conduction_band_eV": 2.27}], "formation_energy_with_fermi_level_at_valence_band_top_eV": {"+1": -2.41, "0": 1.57, "-1": 8.03}, "formation_energy_with_fermi_level_in_mid_gap_eV": 0.72, "growth_for_these_energies": {"chemical_potentials_from_elements_at_0_K_eV": {"Ce": 0.0, "Al": 0.0}}, "unpaired_electrons": {"+1": 0, "0": 1}, "capture_of_a_carrier": {"charge_before": 0, "captures": "hole", "zero_phonon_line_eV": 3.98, "relaxation_energy_eV": 0.95, "mean_phonon_energy_meV": 78, "huang_rhys_factor": 12.3, "classical_barrier_to_nonradiative_capture_eV": 2.4, "emission_peak_if_radiative_eV": 3.03, "emission_width_at_300_K_eV": 0.67}}, "bader_charges": {"method": "Bader's partition of r²SCAN's density in our DFT code, on VASP's structures and spins, in units of e. They are usually much smaller than formal charges.", "by_the_cell's_charge": {"+1": {"guest": 2.37, "atom_that_it_replaces": 2.61, "nearest_neighbours": [{"element": "O", "count": 6, "mean_charge": -1.48, "in_the_perfect_crystal": -1.64}]}, "0": {"guest": 2.08, "atom_that_it_replaces": 2.61, "nearest_neighbours": [{"element": "O", "count": 6, "mean_charge": -1.54, "in_the_perfect_crystal": -1.64}]}}}, "second_code": {"method": "Our DFT code repeated the stable states in r²SCAN as single points on VASP's structures and spins, with its own PAW files and its own energies of the elements. It then searched each for a lower electronic state, with the spin free and the atoms held. The structures, the band edges, any change in a larger supercell and any hydrogen-like estimate are taken from the first calculation, so those aren't checked.", "levels_above_valence_band": {"(+1/0)": {"VASP_eV": 3.98, "dft_eV": 3.98, "difference_as_percent_of_the_gap": 0.0}}, "formation_energy_from_the_elements_in_mid_gap": {"VASP_eV": 0.77, "dft_eV": 0.71, "difference_as_percent": -6.9}, "search_by_charge": {"+1": "It found no state more than 0.05 eV lower.", "0": "It found no state more than 0.05 eV lower."}}, "g0w0": {"method": "Our DFT code ran G₀W₀ from r²SCAN, without spin–orbit coupling, on the host's own cell, with a k-mesh of 2×2×2, and on the defect's closed shells, with the supercell's 80 sites and one k-point. A closed shell's quasiparticle gives the level with the atoms held, and our own code corrects that for the cell's size, taking its charge as a point. VASP's energy of the relaxation that follows is added where an electron leaves, and subtracted where one arrives. A level that takes several electrons at once is the mean of its steps. These levels weren't converged in the cell's size or checked against measurements, and a d or f level can depend strongly on the functional from which G₀W₀ starts.", "host's_gap_eV": 7.38, "levels": {"(+1/0)": {"r²SCAN's_level_as_percent_of_HSE06's_gap": 64, "G₀W₀'s_level_above_its_valence_band_eV": 4.21, "as_percent_of_its_gap": 57, "steps": [{"from_charge": 1, "to_charge": 0, "G₀W₀'s_level_with_the_atoms_held_eV": 5.1, "r²SCAN's_relaxation_energy_eV": 0.82, "change_in_a_larger_supercell_eV": -0.07}]}}}}, "HSE06": {"method": {"name": "HSE06 supercell at one k-point, with the atoms relaxed from where r²SCAN left them after a search in PBEsol, and corrected for its size, with r²SCAN's changes of energy in a larger supercell of 160 atoms", "program": "Our DFT code, after the semilocal runs in VASP 6.6.1, with our own scripts for the search, the relaxations and the size correction", "known_error": "Levels of a 4f shell weren't checked against measurement. In r²SCAN, Eu's lay 1.1 and 2.9 eV nearer the valence band, in two crystals, than an empirical model of spectra puts them."}, "values": {"host_band_gap_eV": 6.28, "stable_charges": [1, 0, -1], "transition_levels": [{"charges": "+1/0", "above_valence_band_eV": 3.75, "below_conduction_band_eV": 2.53}, {"charges": "0/-1", "above_valence_band_eV": 6.18, "below_conduction_band_eV": 0.1}], "capture_of_a_carrier": {"charge_before": 0, "captures": "hole", "zero_phonon_line_eV": 3.75, "relaxation_energy_eV": 1.19, "mean_phonon_energy_meV": 78, "huang_rhys_factor": 15.2, "classical_barrier_to_nonradiative_capture_eV": 1.38, "emission_peak_if_radiative_eV": 2.56, "emission_width_at_300_K_eV": 0.75}}}, "DD-RSH-CAM": {"method": {"name": "DD-RSH-CAM supercell at one k-point, with the atoms relaxed from where r²SCAN left them after a search in PBEsol, and corrected for its size, with r²SCAN's changes of energy in a larger supercell of 160 atoms", "program": "Our DFT code, after the semilocal runs in VASP 6.6.1, with our own scripts for the search, the relaxations and the size correction", "known_error": "Levels of a 4f shell weren't checked against measurement. In r²SCAN, Eu's lay 1.1 and 2.9 eV nearer the valence band, in two crystals, than an empirical model of spectra puts them."}, "values": {"host_band_gap_eV": 8.08, "stable_charges": [1, 0, -1], "transition_levels": [{"charges": "+1/0", "above_valence_band_eV": 5.0, "below_conduction_band_eV": 3.08}, {"charges": "0/-1", "above_valence_band_eV": 7.44, "below_conduction_band_eV": 0.64}], "capture_of_a_carrier": {"charge_before": 0, "captures": "hole", "zero_phonon_line_eV": 5.0, "relaxation_energy_eV": 1.37, "mean_phonon_energy_meV": 79, "huang_rhys_factor": 17.3, "classical_barrier_to_nonradiative_capture_eV": 2.4, "emission_peak_if_radiative_eV": 3.63, "emission_width_at_300_K_eV": 0.81}}}}, "agreement": "The functionals r²SCAN, HSE06 and DD-RSH-CAM agree that this defect can turn positive (a donor level), but not on whether it can also turn negative (an acceptor level): in r²SCAN it is stable at a charge of +1 and 0; in HSE06 and DD-RSH-CAM at +1, 0 and −1. A level counts here however deep it is, and needn't dope the crystal. Of the levels that can be compared, (0/−1) differs most: HSE06 and DD-RSH-CAM put it 98% and 92% of the way up their gaps, and differ by 6% of the gap. These results aren't independent: the hybrids start from r²SCAN's structures and spins, or from each other's, and try no other charge, and r²SCAN takes HSE06's band edges.", "formation_energy_from_the_elements_in_mid_gap": {"about": "The guest comes from its element at 0 K, and any atom that it replaces returns to its own, so no compound limits their chemical potentials. The Fermi level is in the middle of HSE06's gap, and each method has its own lowest charge there. The elements have r²SCAN's structures and magnetic orders in each method, but for weak moments and moves worth under 0.05 eV, and any change that r²SCAN found in a larger supercell is added in each. Unless it's noted otherwise, the r²SCAN and rev-vdW-DF2 values are VASP's, shifted by our DFT code's difference from it on single points in r²SCAN. The HSE06 value comes from the same code and supercells as its levels, with no dispersion forces. The rev-vdW-DF2 value comes from single points in VASP on r²SCAN's structures and spins, at each charge within 0.5 eV of the lowest in r²SCAN. HSE06's and rev-vdW-DF2's formation energies haven't been checked against measurements. HSE06's value rests on elemental Ce, and a hybrid is poorly suited to a metal with partly filled d bands.", "r²SCAN": {"program": "VASP, shifted towards our DFT code", "charge": 1, "energy_eV": 0.71}, "HSE06": {"program": "our DFT code", "charge": 1, "energy_eV": 0.1, "by_charge_with_fermi_level_at_valence_band_top_eV": {"+1": -3.04, "0": 0.71, "−1": 6.89}}, "rev-vdW-DF2": {"program": "VASP, shifted towards our DFT code", "charge": 1, "energy_eV": 0.91}, "agreement": {"on_the_sign": "too near zero to tell", "spread_eV": 0.81, "spread_as_percent_of_the_mean_size": 141}}, "explaining_quantities": {"about": "These are for the first supercell, and the charges that came out stable, except those whose energy is only an estimate. Each functional relaxes from the last one's structure, and stops once it's predicted to gain under 8 meV more (16 in r²SCAN, after its first step), so distances may be a few hundredths of an Å off its own minimum, or still the last one's. One k-point can split bonds that should be equal, by as much as 6% for a soft centre in a narrow gap, and so a splitting of that size doesn't show a real distortion. A guest's move off its site may be false too. Orbitals are Kohn–Sham ones at the supercell's one k-point, which misses the band edges, and count from that functional's own valence-band top with no correction for the cell's charge, so they aren't transition levels. The nearest atoms needn't all be bonded.", "host_band_edges_on_r²SCAN's_structure_with_the_mean_potentials_aligned": {"r²SCAN": {"valence_band_top_eV": 0.0, "conduction_band_bottom_eV": 5.12}, "HSE06": {"valence_band_top_eV": -0.83, "conduction_band_bottom_eV": 5.42}}, "host_static_permittivity_in_r²SCAN_principal_values": [11.2, 11.2, 11.2], "r²SCAN": {"moments_and_shares": "within VASP's atomic spheres", "nearest_atoms_of_the_replaced_atom_Å": {"O": [1.92, 1.92, 1.92, 1.92, 1.92, 1.92]}, "by_charge": {"+1": {"nearest_atoms_Å": {"O": [2.19, 2.19, 2.19, 2.2, 2.2, 2.2]}, "guest_off_its_site_Å": 0.01, "largest_move_of_a_host_atom_Å": 0.29, "the_cell's_moment_μB": 0, "highest_filled_orbital": {"eV": -0.11, "percent_on_the_guest": 3}, "lowest_empty_orbital": {"eV": 2.54, "percent_on_the_guest": 99}}, "0": {"nearest_atoms_Å": {"O": [2.26, 2.26, 2.26, 2.27, 2.26, 2.27]}, "guest_off_its_site_Å": 0.0, "largest_move_of_a_host_atom_Å": 0.36, "the_cell's_moment_μB": 1, "moment_on_the_guest_μB": 0.9, "highest_filled_orbital": {"eV": 4.46, "percent_on_the_guest": 95}, "lowest_empty_orbital": {"eV": 5.35, "percent_on_the_guest": 3}}}}, "HSE06": {"moments_and_shares": "Hirshfeld's and Voronoi's, in our DFT code", "nearest_atoms_of_the_replaced_atom_Å": {"O": [1.93, 1.93, 1.92, 1.93, 1.93, 1.93]}, "by_charge": {"+1": {"nearest_atoms_Å": {"O": [2.17, 2.17, 2.17, 2.17, 2.17, 2.18]}, "guest_off_its_site_Å": 0.01, "largest_move_of_a_host_atom_Å": 0.26, "the_cell's_moment_μB": 0, "highest_filled_orbital": {"eV": -0.13, "percent_on_the_guest": 2}, "lowest_empty_orbital": {"eV": 4.71, "percent_on_the_guest": 93}}, "0": {"nearest_atoms_Å": {"O": [2.26, 2.26, 2.26, 2.27, 2.27, 2.27]}, "guest_off_its_site_Å": 0.0, "largest_move_of_a_host_atom_Å": 0.36, "the_cell's_moment_μB": 1, "moment_on_the_guest_μB": 0.98, "highest_filled_orbital": {"eV": 3.77, "percent_on_the_guest": 94}, "lowest_empty_orbital": {"eV": 6.52, "percent_on_the_guest": 1}}, "-1": {"nearest_atoms_Å": {"O": [2.26, 2.26, 2.26, 2.29, 2.29, 2.29]}, "guest_off_its_site_Å": 0.08, "largest_move_of_a_host_atom_Å": 0.4, "the_cell's_moment_μB": 0, "moment_on_the_guest_μB": 0.88, "highest_filled_orbital": {"eV": 5.29, "percent_on_the_guest": 4}, "lowest_empty_orbital": {"eV": 6.59, "percent_on_the_guest": 1}}}}, "DD-RSH-CAM": {"moments_and_shares": "Hirshfeld's and Voronoi's, in our DFT code", "nearest_atoms_of_the_replaced_atom_Å": {"O": [1.92, 1.92, 1.92, 1.92, 1.92, 1.92]}, "by_charge": {"+1": {"nearest_atoms_Å": {"O": [2.17, 2.17, 2.17, 2.17, 2.17, 2.17]}, "guest_off_its_site_Å": 0.0, "largest_move_of_a_host_atom_Å": 0.26, "the_cell's_moment_μB": 0, "highest_filled_orbital": {"eV": -0.13, "percent_on_the_guest": 2}, "lowest_empty_orbital": {"eV": 7.91, "percent_on_the_guest": 64}}, "0": {"nearest_atoms_Å": {"O": [2.27, 2.27, 2.27, 2.27, 2.27, 2.28]}, "guest_off_its_site_Å": 0.0, "largest_move_of_a_host_atom_Å": 0.37, "the_cell's_moment_μB": 1, "moment_on_the_guest_μB": 0.99, "highest_filled_orbital": {"eV": 2.64, "percent_on_the_guest": 96}, "lowest_empty_orbital": {"eV": 8.36, "percent_on_the_guest": 1}}, "-1": {"nearest_atoms_Å": {"O": [2.27, 2.27, 2.27, 2.29, 2.29, 2.29]}, "guest_off_its_site_Å": 0.08, "largest_move_of_a_host_atom_Å": 0.41, "the_cell's_moment_μB": 0, "moment_on_the_guest_μB": 0.9, "highest_filled_orbital": {"eV": 5.93, "percent_on_the_guest": 4}, "lowest_empty_orbital": {"eV": 8.39, "percent_on_the_guest": 1}}}}}, "structure": {"host": {"relaxed_in": "r²SCAN", "relaxed_by": "our DFT code", "cell": {"a": 12.01}, "sites": [["Y", "24c", 0.125, 0, 0.25], ["Al", "16a", 0, 0, 0], ["Al", "24d", 0.375, 0, 0.25], ["O", "96h", 0.0307, 0.0504, 0.649]], "starting_structure": "a measured one from the Crystallography Open Database"}, "defect_in_r²SCAN": {"supercell_vectors_Å": [[6.005, 6.005, -6.005], [6.005, 6.005, 6.005], [6.005, -6.005, -6.005]], "the_16_nearest_atoms_from_the_guest_by_charge_Å": {"+1": [["O", 0.37, -0.76, -2.02], ["O", -2.03, 0.37, -0.75], ["O", 0.76, 2.03, -0.36], ["O", 2.03, -0.37, 0.77], ["O", -0.76, -2.03, 0.37], ["O", -0.37, 0.76, 2.03], ["Al", 1.53, -0.01, -3.12], ["Al", 3.12, -1.53, 0.01], ["Al", 0.01, 3.13, -1.52], ["Al", -3.13, 1.53, 0.0], ["Al", -0.01, -3.12, 1.54], ["Y", -1.54, -0.05, -3.12], ["Al", -1.53, 0.01, 3.13], ["Y", -0.05, -3.13, -1.54], ["Y", 3.13, 1.54, 0.05], ["Y", -3.13, -1.54, -0.04]], "0": [["O", 0.37, -0.81, -2.08], ["O", -0.37, 0.82, 2.08], ["O", -0.82, -2.08, 0.37], ["O", -2.08, 0.37, -0.81], ["O", 2.08, -0.37, 0.81], ["O", 0.81, 2.08, -0.37], ["Y", 1.53, 0.07, 3.11], ["Y", -0.07, -3.11, -1.53], ["Y", -3.11, -1.53, -0.06], ["Y", 3.11, 1.54, 0.06], ["Y", -1.54, -0.06, -3.11], ["Y", 0.06, 3.11, 1.54], ["Al", 1.52, -0.02, -3.13], ["Al", 3.13, -1.52, 0.03], ["Al", -0.03, -3.13, 1.52], ["Al", -1.52, 0.03, 3.13]]}}}, "notes": {"on all the methods": ["Charges from +1 to −1 were calculated, in a supercell of 80 atoms whose images lie 10.4 Å apart. There, at one mean-value k-point, away from Γ, VASP relaxed 53 defect structures with PBEsol, and then, with r²SCAN, the best at each charge that the defect held. A relaxation stops, often at its first step in the second functional, once it is predicted to gain under 4 meV more in the first or 8 meV in the second (16 after its first step), and that gain is counted. One that runs out of steps may have up to 50 meV left. The size correction (after Kumagai and Oba) uses a static permittivity of 11.2. Of the structures in PBEsol, 20 began from random distortions on the reported site, at charges of +1, 0 and −1. Where PBEsol left other forms near the best there, the lowest few were relaxed in r²SCAN too. That stage found no clearly lower state that is counted. Each of two sites of Al had its own search through the charges. The numbers here are for the site Al1, on which the defect costs least in r²SCAN, to within 0.05 eV, at a charge of 0.", "The levels on the other site are only for information, and are from r²SCAN's energies in the first supercell, counted from HSE06's valence-band top. On Al2 it costs 1.08 eV more in mid-gap, and has (+1/0) at 3.99 eV.", "Only the nearest neighbours are listed, so longer bonds may be left out.", "An element's sites are numbered in the order in which the structure lists them.", "Every value leaves out spin–orbit coupling, which in r²SCAN hardly changes the host's gap.", "The host was relaxed with its symmetry kept. On a coarser k-mesh that both codes took, VASP's gap with the supercell's PAW files differs from our DFT code's in HSE06 by +0.012 eV (+0.2%).", "DD-RSH-CAM's share of exact exchange comes from the electronic permittivity in r²SCAN, and wasn't made self-consistent. Fitted to the screening in the random-phase approximation on r²SCAN's bands, its inverse range is 1.45 Å⁻¹.", "The search can still miss a lower structure. In 91 settled defects of a random sample, twelve further random starting structures at each charge that they held lowered the least energy at some Fermi level by over 0.1 eV in 11, in r²SCAN's first supercell. The median of those falls was 0.4 eV (17% of the gap), and the largest 1.9 eV. Counting unstable charges too, 27 of 424 states fell by over 0.1 eV. This record's values include no such further random structures.", "To scale any error here, 0.1 eV is 1.6% of this crystal's gap in HSE06. The tests and other runs of ours that the methods' notes cite mostly used earlier builds of the programs."], "on r²SCAN": ["Aligned by the mean electrostatic potential, HSE06's valence-band top lies 0.83 eV below r²SCAN's, and its conduction-band bottom 0.31 eV above r²SCAN's, whose gap is 5.12 eV with the supercell's settings. Unless it is said below, a deep level stays put while those edges move, so its depth changes by that edge's shift.", "With r²SCAN, VASP also relaxed the states that are stable or nearly so in a larger supercell, of 160 atoms whose images lie 12.0 Å apart, and corrected them likewise. That changed their energies by −0.05 eV at +1, −0.12 eV at 0 and −0.18 eV at −1. The results include those changes, while the structures and the relaxation that follows a capture are the first cell's. Any other charge takes the change of the nearest one that was repeated. Counting from the valence-band top, the first cell alone gave (+1/0) at 4.06 eV.", "No negative state was found to be stable in the gap (though the crossing (0/−1) lies only 0.21 eV inside the conduction band).", "At a charge of +1, it has 6 O at 2.19 Å, where Al had 6 O at 1.92 Å. At a charge of 0, with one unpaired electron and 91% of the atoms' spin on one Ce, it has 6 O at 2.26 Å, where Al had 6 O at 1.92 Å.", "At a charge of 0 the defect can capture a hole from the valence-band top, which frees 3.98 eV. The atoms then move, by 1.1 amu^½ Å in mass-weighted distance, and give 0.95 eV to phonons, so the emission peaks at 3.03 eV. Of that relaxation, 0.40 eV is the correction for the cell's size, mostly for the ions' polarisation beyond it. The motion and its forces are only those within the cell. By the forces that set off that motion, the phonons' mean energy is 78 meV, and so the Huang–Rhys factor is 12. That makes the band 0.64 eV wide at half its height in the cold, and 0.67 eV at 300 K. The two states' parabolas cross 2.4 eV up, which is the classical barrier to capture without light. Any error in HSE06's gap passes into these energies. Stiff modes rule the phonons' mean energy, so the Huang–Rhys factor is a lower bound. This isn't the light of a transition within Ce's own d or f shells, which wasn't calculated. The hole is taken from its band's edge, though by this method it first traps itself in this crystal, by 0.66 eV, which would lower the zero-phonon line by as much. In our tests of an earlier version of this method in GaN, emission peaks were 0.15 to 0.9 eV too low, or 4 to 26% of its gap.", "Where Ce has a partly filled d or f shell, its levels are less sure, since r²SCAN misplaces such a shell. Spin–orbit coupling is left out, though it is strong in the f shell of Ce.", "The supercell's shape and volume were held, and the strain around this Ce reaches its images, so the formation energies may be too high or too low.", "HSE06 often makes so wide a gap too narrow, by a few tenths of an eV or, in the widest, by over 2 eV, so levels may lie further from one edge or both than is given, and one just inside the true gap may be missed. The edges' error also passes into the formation energies of charged states, and of those with a shallow or localised carrier.", "The formation energies count from the elements at 0 K, and not from a real growth, since a compound that limits that is held out so that predictions can be checked on it. So they don't tell how readily the defect forms, and may be below zero."], "on HSE06": ["Our DFT code then relaxed the perfect cell and four of the defect's structures in HSE06, on the same lattice. The perfect cell's atoms moved by up to 0.01 Å, which gained 0.02 eV, and the defect's structures were given the same moves beforehand. The valence-band top and the gap of 6.28 eV are HSE06's by our DFT code for the crystal's own cell, whose atoms were relaxed likewise, but on a k-mesh and with its symmetry kept. That widened the gap by 0.03 eV.", "At each structure's end our DFT code searched for a lower electronic state, with the net spin free. The atoms were held in that search, so it can miss a state that is lower only once they have moved. At a charge of −1 the state that counts is that search's, with opposed moments and no net spin, and lies 0.89 eV below the state with no net spin from which the search began, which is part of its gain on relaxing.", "With r²SCAN, VASP also relaxed the states that are stable or nearly so in a larger supercell, of 160 atoms whose images lie 12.0 Å apart, and corrected them likewise. That changed their energies by −0.05 eV at +1, −0.12 eV at 0 and −0.18 eV at −1. HSE06 wasn't run in that cell, and its energies at those charges are given the same changes. Any other charge takes the change of the nearest one that was repeated.", "As the Fermi level rises through the gap, the defect's charge goes from +1 to 0, then −1. (+1/0) lies 3.75 eV above the valence-band top and 2.53 eV below the conduction-band bottom. (0/−1) lies 6.18 eV above the valence-band top and 0.10 eV below the conduction-band bottom.", "Counting from the valence-band top, the study from r²SCAN's energies, in HSE06's gap of 6.25 eV on r²SCAN's structure, has (+1/0) at 3.98 eV.", "At a charge of +1, it has 6 O at 2.17 Å, where Al had 6 O at 1.93 Å. At a charge of 0, with one unpaired electron and 96% of the atoms' spin on one Ce, it has 6 O at 2.26 Å, where Al had 6 O at 1.93 Å. At a charge of −1, it has 6 O at 2.26 to 2.29 Å, where Al had 6 O at 1.93 Å.", "The defect's own relaxation in HSE06 gained 0.06 eV at +1, 0.01 eV at 0 and 1.11 eV at −1.", "At a charge of 0 the defect can capture a hole from the valence-band top, which frees 3.75 eV. The atoms then move, by 1.3 amu^½ Å in mass-weighted distance, and give 1.19 eV to phonons, so the emission peaks at 2.56 eV. Of that relaxation, 0.43 eV is the correction for the cell's size, mostly for the ions' polarisation beyond it. The motion and its forces are only those within the cell. By the forces that set off that motion, the phonons' mean energy is 78 meV, and so the Huang–Rhys factor is 15. That makes the band 0.72 eV wide at half its height in the cold, and 0.75 eV at 300 K. The two states' parabolas cross 1.4 eV up, which is the classical barrier to capture without light. Any error in HSE06's gap passes into these energies. Stiff modes rule the phonons' mean energy, so the Huang–Rhys factor is a lower bound. This isn't the light of a transition within Ce's own d or f shells, which wasn't calculated. This hybrid's light, as it's calculated here, wasn't checked against measurement.", "Where Ce has a partly filled d or f shell, its levels are less sure, since its starting structures and spins come from semilocal functionals, and a hybrid too can misplace such a shell. Spin–orbit coupling is left out, though it is strong in the f shell of Ce.", "The level (0/−1) lies so near the conduction-band bottom that the charge −1 may not be stable. In the study in r²SCAN, the last electron at a charge of −1 is bound hardly more deeply, if at all, than one that traps itself in the perfect crystal, which gains perhaps 0.25 eV with its self-interaction avoided. So it may belong or pass to the host, and that charge may not be stable. HSE06 often makes so wide a gap too narrow, by a few tenths of an eV or, in the widest, by over 2 eV, so levels may lie further from one edge or both than is given, and one just inside the true gap may be missed."], "on DD-RSH-CAM": ["Our DFT code then relaxed the perfect cell and four of the defect's structures in DD-RSH-CAM, on the same lattice. The perfect cell's atoms moved by up to 0.02 Å, which gained 0.08 eV, and the defect's structures were given the same moves beforehand. The valence-band top and the gap of 8.08 eV are DD-RSH-CAM's by our DFT code for the crystal's own cell, whose atoms were relaxed likewise, but on a k-mesh and with its symmetry kept. That widened the gap by 0.01 eV. DD-RSH-CAM's share of exact exchange falls from 100% at short range to 29% at long range, which is the inverse of the crystal's electronic permittivity, and is half way between at 0.3 Å.", "At each structure's end our DFT code searched for a lower electronic state, with the net spin free. The atoms were held in that search, so it can miss a state that is lower only once they have moved. At a charge of −1 the state that counts is that search's, with opposed moments and no net spin, and lies 1.53 eV below the state with no net spin from which the search began, which is part of its gain on relaxing.", "With r²SCAN, VASP also relaxed the states that are stable or nearly so in a larger supercell, of 160 atoms whose images lie 12.0 Å apart, and corrected them likewise. That changed their energies by −0.05 eV at +1, −0.12 eV at 0 and −0.18 eV at −1. DD-RSH-CAM wasn't run in that cell, and its energies at those charges are given the same changes. Any other charge takes the change of the nearest one that was repeated.", "As the Fermi level rises through the gap, the defect's charge goes from +1 to 0, then −1. (+1/0) lies 5.00 eV above the valence-band top and 3.08 eV below the conduction-band bottom. (0/−1) lies 7.44 eV above the valence-band top and 0.64 eV below the conduction-band bottom.", "Counting from the valence-band top, the study from r²SCAN's energies, in HSE06's gap of 6.3 eV, has (+1/0) at 3.98 eV. That puts (+1/0) 2.27 eV below HSE06's conduction-band bottom.", "At a charge of +1, it has 6 O at 2.17 Å, where Al had 6 O at 1.92 Å. At a charge of 0, with one unpaired electron and 97% of the atoms' spin on one Ce, it has 6 O at 2.27 Å, where Al had 6 O at 1.92 Å. At a charge of −1, it has 6 O at 2.27 to 2.29 Å, where Al had 6 O at 1.92 Å.", "The defect's own relaxation in DD-RSH-CAM gained 0.08 eV at +1, 0.03 eV at 0 and 2.21 eV at −1.", "At a charge of 0 the defect can capture a hole from the valence-band top, which frees 5.00 eV. The atoms then move, by 1.5 amu^½ Å in mass-weighted distance, and give 1.37 eV to phonons, so the emission peaks at 3.63 eV. Of that relaxation, 0.44 eV is the correction for the cell's size, mostly for the ions' polarisation beyond it. The motion and its forces are only those within the cell. By the forces that set off that motion, the phonons' mean energy is 79 meV, and so the Huang–Rhys factor is 17. That makes the band 0.78 eV wide at half its height in the cold, and 0.81 eV at 300 K. The two states' parabolas cross 2.4 eV up, which is the classical barrier to capture without light. Any error in DD-RSH-CAM's gap passes into these energies. Stiff modes rule the phonons' mean energy, so the Huang–Rhys factor is a lower bound. This isn't the light of a transition within Ce's own d or f shells, which wasn't calculated. This hybrid's light, as it's calculated here, wasn't checked against measurement.", "Where Ce has a partly filled d or f shell, its levels are less sure, since its starting structures and spins come from semilocal functionals, and a hybrid too can misplace such a shell. Spin–orbit coupling is left out, though it is strong in the f shell of Ce.", "In the study in r²SCAN, the last electron at a charge of −1 is bound hardly more deeply, if at all, than one that traps itself in the perfect crystal, which gains perhaps 0.25 eV with its self-interaction avoided. So it may belong or pass to the host, and that charge may not be stable. In our tests on oxides of Zn, Cd or main-group metals, DD-RSH-CAM's gap was usually wider than the measured one, in nine of them by 0.7 eV on average. So this gap may be too wide, and levels may lie nearer one edge or both than is given."]}, "run_times": ["HSE06 single point, with a search for lower states, in our DFT code, 2 runs (80 atoms): 205 to 211 s each on 8 vCPUs (AMD EPYC).", "HSE06 relaxation, with a search for lower states, in our DFT code, 5 runs (80 atoms): 130 to 4,531 s each on 8 vCPUs (AMD EPYC, Intel Xeon).", "HSE06 band edges of the host in our DFT code (80 atoms): 66 s on 16 vCPUs (AMD EPYC).", "HSE06 relaxation of the host's own cell in our DFT code (80 atoms): 94 s on 8 vCPUs (AMD EPYC).", "HSE06 band edges of the host in our DFT code (80 atoms): 434 s on 8 vCPUs (Intel Xeon).", "DD-RSH-CAM single point, with a search for lower states, in our DFT code, 2 runs (80 atoms): 325 to 343 s each on 8 vCPUs (AMD EPYC).", "DD-RSH-CAM relaxation, with a search for lower states, in our DFT code, 5 runs (80 atoms): 237 to 6,915 s each on 8 vCPUs (AMD EPYC, Intel Xeon).", "DD-RSH-CAM band edges of the host in our DFT code (80 atoms): 80 s on 16 vCPUs (AMD EPYC).", "DD-RSH-CAM relaxation of the host's own cell in our DFT code (80 atoms): 570 s on 8 vCPUs (Intel Xeon).", "DD-RSH-CAM band edges of the host in our DFT code (80 atoms): 540 s on 8 vCPUs (Intel Xeon).", "HSE06 single point of a reference in our DFT code, 2 runs (1 atoms): 11 to 25 s each on 8 vCPUs (AMD EPYC).", "r²SCAN single point, with a search for lower states, in our DFT code, 3 runs (80 atoms): 51 to 134 s each on 8 vCPUs (AMD EPYC, Intel Xeon).", "r²SCAN single point of a reference in our DFT code, 2 runs (1 atoms): 3 s each on 8 vCPUs (AMD EPYC).", "G₀W₀ of the host in our DFT code (80 atoms): 156 s on 16 vCPUs (Intel Xeon).", "G₀W₀ of a doped supercell in our DFT code (80 atoms): 56 s on 16 vCPUs (AMD EPYC)."]}